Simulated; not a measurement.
{"formula": "LaScRuO6", "space_group": "P312", "property": "band gap", "method": {"name": "HSE06, without phonons or spin–orbit coupling", "program": "dft", "known_error": "In our one test on a magnet of a 4d or 5d metal HSE06's gap was about 2 eV wider than the measured one, and in 44 magnetic insulators of 3d metals it missed by 0.7 eV on average."}, "notes": ["The least direct gap is taken within one spin.", "HSE06's band edges were sought on its k-mesh, at points where the ground state's bands lie at or near their edges, and where its own levels pointed to a narrower gap. So a place that symmetry doesn't fix is usually taken from those bands, and is only rough.", "Coordinates of k are in the reciprocal axes of the conventional cell.", "The remaining notes are on the crystal's structure and ground state.", "Without a U, r²SCAN can turn an insulating oxide or halide with moments into a metal.", "r²SCAN can give a metal moments that are too large, or that the real one lacks, and can choose the wrong order."], "caution": "Some of these results are doubtful; see the notes after them.", "structure": {"cell": {"a": 5.275, "c": 5.131}, "sites": [["La", "1a", 0, 0, 0], ["Sc", "1d", "1/3", "2/3", 0.5], ["Ru", "1f", "2/3", "1/3", 0.5], ["O", "6l", 0.3784, 0.0246, 0.7118]], "relaxed_in": "r²SCAN", "starting_structure": "a calculated one from the Alexandria database"}, "values": {"band_gap_eV": 0.39, "gap_type": "indirect", "valence_top_at": "near k = (0.4, 0.2, 0)", "conduction_bottom_at": "Γ", "least_direct_gap_eV": 0.87, "least_direct_gap_at": "near k = (0.2, 0, 0)"}, "ground_state": {"method": "r²SCAN", "program": "dft", "energy_above_hull_meV_per_atom": 78, "band_gap_eV": 0.0, "magnetic_order": "ferromagnetic"}, "notes_on_the_results": {"notes": ["Both edges belong to the majority spin.", "HSE06 can hold up moments and open a false gap in a compound of a 4d or 5d metal that is really a metal, as many ruthenates and molybdates are.", "The remaining notes are on the crystal's structure and ground state.", "The Ru ions lie on a symmetry axis and, by a rough count from the net moment, may have their d level partly filled. Uniform strains that split it led to no clearly lower state, but no run started from a Jahn–Teller distortion that alternates from ion to ion. So r²SCAN could have missed a gap that needs such a distortion, or an order of the orbitals or charges.", "The ground state leaves out spin–orbit coupling, which is strong on Ru, and can change or remove the moments, and with them the order and any gap."]}, "run_times": {"this_property": ["HSE06 single point with band energies, 3 runs (9 atoms, 150 k-points, spin-polarised): from 70 s (bands at 2 k-points) to 90 s (bands at 9 k-points) on 16 vCPUs (AMD EPYC), summing to 4.0 min.", "PBEsol+U single point, 6 runs (9 atoms, 3×3×3 k-mesh, spin-polarised): 8 to 12 s each on 4 vCPUs (AMD EPYC), summing to 63 s.", "PBEsol+U search for the lowest filling of the orbitals (9 atoms, 3×3×3 k-mesh, spin-polarised, light settings): 18 s on 4 vCPUs (AMD EPYC).", "HSE06 single point with band energies (9 atoms, 150 k-points, bands at 9 k-points, spin-polarised): 4.6 min on 16 vCPUs (AMD EPYC).", "Together these used 2.4 vCPU-hours."]}}